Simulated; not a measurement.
{"formula": "Cd4TeSe3", "space_group": "Pmm2", "property": "point defect", "of": {"defect": "Se vacancy", "site": ["Se", "2g", 0, 0.2585, 0.7789]}, "method": {"name": "HSE06 supercell at one k-point, with the atoms held where r²SCAN+rVV10 left them after a search in PBEsol, and corrected for its size", "program": "VASP 6.6.1, with our DFT code for the band gap and the permittivities, and pydefect 0.10.1 for the correction", "known_error": "Seven anion vacancies' levels were 0.5 eV from measured ones on average."}, "notes": ["The remaining notes are on the crystal's structure and ground state.", "Without spin–orbit coupling, a narrow gap in r²SCAN+rVV10 of a compound of Sb, Te, Hg or Tl can be too wide as well as too narrow.", "With spin–orbit coupling a gap in r²SCAN+rVV10 is usually too narrow, so it needn't be nearer the real one than the gap without."], "caution": "Some of these results are doubtful; see the notes after them.", "structure": {"cell": {"a": 4.391, "b": 8.786, "c": 6.187}, "sites": [["Cd", "1a", 0, 0, 0], ["Cd", "1b", 0, 0.5, 0.038], ["Cd", "2h", 0.5, 0.2616, 0.5377], ["Te", "1c", 0.5, 0, 0.2792], ["Se", "1d", 0.5, 0.5, 0.278], ["Se", "2g", 0, 0.2585, 0.7789]], "relaxed_in": "r²SCAN+rVV10", "starting_structure": "a calculated one from the Materials Project"}, "values": {"host_band_gap_eV": 1.28, "stable_charges": [2, 0], "further_charges_may_be_stable": true, "transition_levels": [{"charges": "+2/0", "above_valence_band_eV": 1.01, "below_conduction_band_eV": 0.27}]}, "ground_state": {"method": "r²SCAN+rVV10", "program": "our DFT code", "energy_above_hull_meV_per_atom": 8, "magnetic_order": "none"}, "notes_on_the_results": {"notes": ["Charges from +2 to 0 were calculated, in a supercell of 48 atoms whose images lie 10.7 Å apart. There, at one mean-value k-point, away from Γ, VASP relaxed eight defect structures with PBEsol, and then, with r²SCAN+rVV10, the best at each charge that the defect held. A relaxation stops, often at its first step in the second functional, once it is predicted to gain under 4 meV more in the first or 8 meV in the second, and that gain is counted. One that runs out of steps may have up to 50 meV left. The size correction (after Kumagai and Oba) uses a static permittivity of 10.1 to 10.2 by axis. Of two sites it is on the one that is lowest at a charge of +2, by 0.19 eV in PBEsol. Its other charges were started only there, and on another site its levels may differ.", "VASP then ran HSE06 on three of the defect's structures and on the perfect cell, with the atoms held. Those are the states that were stable in r²SCAN or might become so, and the hybrid hasn't tested any other charge. The valence-band top is the perfect cell's highest level, moved by r²SCAN's step from its k-point to the true top, and the gap of 1.3 eV is HSE06's by our DFT code. These values leave out spin–orbit coupling, which narrows the ground state's gap by 0.12 eV.", "As the Fermi level rises through the gap, the defect's charge goes from +2 to 0. (+2/0) lies 1.01 eV above the valence-band top and 0.27 eV below the conduction-band bottom. It takes more than one electron at once (negative U), and there the charge +1 lies 0.21 eV higher by a hydrogen-like estimate. No negative state was found to be stable in the gap.", "Counting from the valence-band top, the study from r²SCAN+rVV10's energies, in the same gap, has (+2/0) at 0.78 eV.", "At a charge of +2, its 4 nearest Cd (at first 2.66 Å away) move about 0.7 Å outwards. At a charge of 0, its 4 nearest Cd (at first 2.66 Å away) move by up to 0.6 Å outwards and 0.8 Å inwards.", "No run was made at a negative charge, since the search stops where PBEsol shows no level of the defect's own for more electrons, so such a state isn't ruled out."]}, "run_times": {"this_property": ["Our DFT code, r²SCAN single point, 2 runs (8 atoms): 9 s (54 k-points) and 18 s (144 k-points) on 4 vCPUs (Intel Xeon 6975P-C).", "Our DFT code, r²SCAN single point with band energies, 3 runs (8 atoms): from 12 s (96 k-points, bands at 4 k-points) to 24 s (108 k-points, bands at 4 k-points) on 4 vCPUs, summing to 55 s.", "Our DFT code, HSE06 single point (8 atoms, 90 k-points): 1.7 min on 16 vCPUs (AMD EPYC).", "Our DFT code, r²SCAN DFPT Γ-point phonons, permittivity and Born charges with their ground state (8 atoms, 96 k-points, 350-point k-mesh for the density and further k-points of its own for the field's response): 2.7 min on 16 vCPUs (Intel Xeon).", "pydefect, finite-size charge corrections, 12 runs: 2 to 3 s each on 4 vCPUs (AMD EPYC), summing to 28 s.", "Its runs, timed or not, include those on the perfect crystal, and the semilocal search for the defect's structures."]}}